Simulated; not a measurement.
{"formula": "NdCoSi2", "space_group": "Cmcm", "property": "phonon-limited electrical resistivity", "method": {"name": "Harmonic phonons and their coupling to the electrons by linear response in r²SCAN, without spin–orbit coupling, and then the Boltzmann equation, whose result our own script scales to the converged plasma energy", "program": "our DFT code", "known_error": "In our tests it gave 0.35 to 1.6 times the measured resistivities of 37 compounds, and typically 0.85 times, but no crystal in those tests has 4f moments."}, "notes": ["The mesh of phonons stands for a supercell 12 Å wide. The electrons' smearing of 0.4 eV, with which the phonons were calculated, can hide a weak charge-density wave. For the sums over the Fermi surface, the phonons and their coupling were interpolated onto a much denser mesh.", "The resistivity that is given without an axis is the inverse of the conductivity's mean over directions, the mean free path is a mean too, and the plasma energy a root mean square.", "The 4f moments of Nd, which would scatter the carriers too, are left out.", "In our tests on 20 superconductors, λ in r²SCAN was typically 1.5 times the value inferred from experiment.", "The remaining notes are on the crystal's structure and ground state.", "Nd is calculated as trivalent, with its 4f electrons held in the core, so their moment and levels are left out. Its PAW file is pslibrary's, regenerated with an added f projector that was set by agreement with VASP."], "caution": "Some of these results are doubtful; see the notes after them.", "structure": {"cell": {"a": 4.154, "b": 16.311, "c": 4.044}, "sites": [["Nd", "4c", 0, 0.1079, 0.25], ["Co", "4c", 0, 0.3183, 0.25], ["Si", "4c", 0, 0.4559, 0.25], ["Si", "4c", 0, 0.75, 0.25]], "relaxed_in": "r²SCAN", "starting_structure": "a calculated one from the Materials Project"}, "values": {"resistivity_300K_microohm_cm": 34, "resistivity_by_axis_300K_microohm_cm": {"a": 31, "b": 100, "c": 22}, "resistivity_rise_300K_percent_per_K": 0.37, "resistivity_77K_microohm_cm": 5.5, "resistivity_of_8nm_wire_along_best_of_three_axes_300K_microohm_cm": 29, "current_weighted_mean_free_path_300K_nm": 4.2, "drude_lifetime_300K_fs": 7.3, "electronic_thermal_conductivity_by_wiedemann_franz_300K_W_per_m_K": 21, "plasma_energy_eV": 4.4, "plasma_energy_by_axis_eV": {"a": 4.7, "b": 2.7, "c": 5.4}, "root_mean_square_fermi_speed_1e6_m_per_s": 0.53, "states_of_both_spins_at_fermi_level_per_eV_per_atom": 0.46, "electron_phonon_coupling_lambda": 0.59, "transport_electron_phonon_coupling": 0.61, "phonon_energy_below_which_half_of_the_transport_coupling_lies_meV": 14, "phonon_energy_below_which_half_of_the_resistivity_at_77K_lies_meV": 10}, "ground_state": {"method": "r²SCAN", "program": "our DFT code", "energy_above_hull_meV_per_atom": 0, "magnetic_order_without_4f_moments": "none"}, "notes_on_the_results": {"notes": ["In μΩ cm, the resistivity is 1207 times the transport coupling, λ_tr, over the square of the plasma energy in eV, times 0.95 for how fully 300 K excites the phonons, and times 0.96 for the rest: the current favours the states that scatter least, and the bands change within kT of the Fermi level. The rise with temperature and the value at 77 K are by Ziman's formula, which at 77 K lay 10 to 80% above the full Boltzmann equation in our tests.", "The wire is a square one along c, the best of three directions at right angles, whose walls scatter every electron diffusely. Wires in other directions may differ: in our two tests on cubic metals, they gave up to 7% more in NiAl, and about twice as much in ReO₃.", "The mean free path isn't scaled to the converged plasma energy, and its convergence with the mesh for the Fermi surface wasn't checked. With an eighth of the points on the mesh for the Fermi surface, the resistivity comes out within 1%, and the wire's differs by under 1%. The full mesh's density of states is within 3% of the converged one. The phonons' own mesh wasn't refined. The phonons were calculated directly at none of the wavevectors that would double the primitive cell, so an instability there could be missed."]}, "run_times": {"this_property": ["Our DFT code, r²SCAN single point, 2 runs (8 atoms): 6 s (64 k-points) and 22 s (630 k-points) on 4 vCPUs (AMD EPYC).", "Our DFT code, r²SCAN relaxation, 2 runs (8 atoms): 10 s (270 k-points, 2 steps) and 11 s (630 k-points, 4 steps) on 16 vCPUs (AMD EPYC).", "Our DFT code, r²SCAN DFPT electron–phonon coupling with its ground state, Boltzmann resistivity and Eliashberg equations (8 atoms, 405 k-points, 15-point q-mesh, 7,680-point fine k- and q-mesh): 45 min on 60 vCPUs (Intel Xeon).", "Together these used 45 vCPU-hours."]}}